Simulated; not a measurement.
{"formula": "Sc2CoNi3Si4", "space_group": "P-4m2", "property": "magnetic moments under pressure", "method": {"name": "r²SCAN, from cells of slightly less and more volume with the shape and atoms relaxed, at 0 K", "program": "dft", "known_error": "In our tests of r²SCAN on three strongly magnetic metals, the net moment's fall with pressure was within 12% of the measured one in two of them, but three times too small in YFe₂, and in 29 crystals whose d ln m/d ln V was 1 or more, another meta-GGA found no magnetic order in half, and typically differed by a factor of two in the rest."}, "notes": ["The remaining notes are on the crystal's structure and ground state.", "r²SCAN puts the magnetic metals Cr, Fe and Co too low in energy beside many of their compounds, so one that has been made can seem unstable, most of all where that element is among its competing phases.", "r²SCAN can give a metal moments that are too large, or that the real one lacks, and can choose the wrong order."], "structure": {"cell": {"a": 3.781, "c": 9.487}, "sites": [["Sc", "2g", 0, 0.5, 0.2493], ["Co", "1a", 0, 0, 0], ["Ni", "1b", 0.5, 0.5, 0], ["Ni", "2g", 0, 0.5, 0.6322], ["Si", "1c", 0.5, 0.5, 0.5], ["Si", "1d", 0, 0, 0.5], ["Si", "2g", 0, 0.5, 0.8674]], "relaxed_in": "r²SCAN", "starting_structure": "a calculated one from the Alexandria database"}, "values": {"log_moment_slope_with_log_volume": 4.53, "hydrostatic_bulk_modulus_GPa": 157}, "ground_state": {"method": "r²SCAN", "program": "dft", "energy_above_hull_meV_per_atom": 4, "magnetic_order": "antiferromagnetic"}, "notes_on_the_results": {"notes": ["With 2% less and more volume (steps of 0.02 in ln V), and the shape and atoms relaxed, in the same magnetic order, the pressure changes by +3.26 and −3.00 GPa, which is a bulk modulus of 157 GPa. Each 1% of volume changes a by 0.40% and c by 0.21%.", "The integral of the spin density's size, which is 0.13 μB per atom, changes by −9.47% when squeezed and by +8.66% when stretched, so d ln m/d ln V is 4.53."]}, "run_times": {"this_property": ["r²SCAN relaxation in a fixed cell, 7 runs (20 atoms, 384 k-points, spin-polarised): from 39 s (1 step) to 1.7 min (4 steps) on 16 vCPUs (AMD EPYC), summing to 7.1 min."]}}